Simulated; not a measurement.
{"formula": "Ti2Ag", "space_group": "I4/mmm", "property": "dilute substitutional solute", "of": {"solute": "Pd"}, "method": {"name": "r²SCAN supercell, relaxed in a fixed cell and corrected for its strain", "program": "dft", "known_error": "In pure non-magnetic metals, plain r²SCAN missed 22 measured heats of solution by 0.13 eV on average and up to 0.5, 32 changes of volume by 0.6 Å³ and up to 3.8, with transition metals' the worst, and 18 bindings with a vacancy by 0.07 eV and up to 0.2, and all three heats at saturation were 0.3 to 0.7 eV too high; no compound was checked."}, "notes": ["One atom of Pd took the place of one of Ag or Ti in a supercell of 48 atoms that repeats every 9.6 Å, and the atoms were relaxed in the fixed cell. Each of two unlike sites was calculated."], "values": {"replaces": "Ag", "heat_of_solution_from_its_element_eV": -1.25, "chemical_potential_of_the_replaced_atom_for_that_heat_from_its_element_eV": -0.13, "heat_of_solution_at_saturation_eV": 0.11, "change_of_volume_Å3_per_solute_atom": -3.6}, "structure": {"cell": {"a": 2.936, "c": 11.887}, "sites": [["Ti", "4e", 0, 0, 0.3284], ["Ag", "2a", 0, 0, 0]], "relaxed_in": "r²SCAN", "starting_structure": "a calculated one from the Materials Project"}, "ground_state": {"method": "r²SCAN", "program": "dft", "energy_above_hull_meV_per_atom": 0, "magnetic_order": "none"}, "notes_on_the_results": {"notes": ["Its heat of solution on Ag is −1.25 eV, counted from fcc Pd (space group Fm-3m, ferromagnetic in r²SCAN, unlike the real metal; the moments lower that metal by about 10 meV per Pd atom), so dissolving it gives off heat. That is for the growth of the host that favours the solute most, with a chemical potential, counted from the element at 0 K, of −0.13 eV for Ag, in equilibrium with elemental Ti. The heat would be −0.11 eV on Ti, in the growth that favours each. So those differences needn't be site preferences. The Pd prefers the site of Ag to that of Ti by 1.17 eV where the host is grown poorest in Ag, and the site of Ag to that of Ti by 1.09 eV where it is poorest in Ti. At saturation the heat on Ag is 0.11 eV, with chemical potentials, counted from the elements at 0 K, of −1.32 eV for Pd and −0.09 eV for Ag, in equilibrium with solid Ti₂Pd from the Materials Project. The higher the heat at saturation, the less dissolves.", "With the Pd on Ag, relaxing moves the nearest atoms: 8 Ti by 0.04 Å inwards; 4 Ag by under 0.01 Å. The Pd stays on the site, and as nearest neighbours has 8 Ti at 2.87 Å and 4 Ag at 2.94 Å. By the cell's stress and the host's bulk modulus, each atom of Pd would shrink the crystal by 3.6 Å³, or 21% of a mean atom's volume. The Pd has next to no moment.", "On Ti the Pd would change the volume by −2.7 Å³, and has 8 Ti at 2.83 to 2.86 Å and 4 Ag at 2.91 Å.", "No site between the atoms was calculated. Each cell was relaxed again after the Pd had been pushed 0.3 Å off its place, so that no symmetry could hold it. That gained no more than 0.02 eV. A lower form may still have been missed. Zero-point motion and the entropy of vibrations are left out."]}, "run_times": {"this_property": ["Choice of a supercell: 4 s on 16 vCPUs (AMD EPYC).", "r²SCAN single point, 7 runs: from 16 s (3 atoms, 2,880 k-points) to 9.2 min (48 atoms, 180 k-points, spin-polarised) on 16 vCPUs (AMD EPYC), summing to 17 min.", "r²SCAN relaxation in a fixed cell, 7 runs (48 atoms, 3×3×3 k-mesh): from 35 s (4 steps) to 5.1 min (spin-polarised, 6 steps) on 16 vCPUs (AMD EPYC), summing to 14 min.", "Together these used 8.2 vCPU-hours.", "Its runs, timed or not, include those on the perfect crystal, but not any shared ones behind its elements' energies and its competing phases."]}}